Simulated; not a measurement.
{"formula": "Cs2CeCo2O6", "space_group": "R-3m", "property": "electric field gradients and quadrupole couplings", "method": {"name": "r²SCAN+U (U = 1 eV on Ce and 2.3 eV on Co)", "program": "dft", "known_error": "In our tests on 74 crystals, none a known magnet or with a U, 83 quadrupole couplings lay typically 10% from the measured ones, but small ones can be far off, and in four salts with nearly degenerate d orbitals Fe's Mössbauer splittings were mostly 1.6 to 3 times too large."}, "notes": ["The gradients are for atoms at rest. Vzz is the tensor's principal value of largest size. A coupling is the size of eQVzz/h, for the isotope's tabulated quadrupole moment Q (Stone, IAEA, INDC(NDS)-0833, 2021).", "Spin–orbit coupling is left out, which can move the gradients at and beside Ce. In our tests it moved some heavy elements' by next to nothing, and Bi's in Bi₂Se₃ by over half.", "The gradients are those of the magnetic state, whose order, uneven filling of the orbitals or slight distortion can give a site a gradient or an asymmetry that the structure's symmetry forbids. Where it makes a site's atoms differ, the largest is given. An NQR line leaves out the hyperfine field of that order, which would split it.", "The remaining notes are on the crystal's structure and ground state.", "In our tests on oxides, the gap in r²SCAN with a U missed measured ones by 0.5 eV on average, and was about as often too wide as too narrow.", "r²SCAN+U can choose the wrong magnetic order, or give one to a crystal that really has none."], "caution": "Some of these results are doubtful; see the notes after them.", "values": {"sites": {"Cs": {"Vzz_1e21_V_per_m2": 3.71, "asymmetry": 0.0, "isotope": "133Cs", "quadrupole_coupling_size_MHz": 0.307, "highest_NQR_line_MHz": 0.066}, "Ce": {"Vzz_1e21_V_per_m2": null}, "Co": {"Vzz_1e21_V_per_m2": 9.04, "asymmetry": 0.0, "Vzz_axis": "along c", "isotope": "59Co", "quadrupole_coupling_size_MHz": 91.8, "highest_NQR_line_MHz": 19.7}, "O": {"Vzz_1e21_V_per_m2": 2.54, "asymmetry": 0.94, "isotope": "17O", "quadrupole_coupling_size_MHz": 1.57, "highest_NQR_line_MHz": 0.42}}}, "structure": {"cell": {"a": 6.178, "c": 19.101}, "sites": [["Cs", "6c", 0, 0, 0.2118], ["Ce", "3a", 0, 0, 0], ["Co", "6c", 0, 0, 0.4049], ["O", "18h", 0.1649, 0.8351, 0.5956]], "relaxed_in": "r²SCAN+U (U = 1 eV on Ce and 2.3 eV on Co)", "starting_structure": "a calculated one from the Alexandria database"}, "ground_state": {"method": "r²SCAN+U", "program": "dft", "energy_above_hull_meV_per_atom": 94, "magnetic_order": "antiferromagnetic"}, "notes_on_the_results": {"notes": ["In 10²¹ V/m², Vzz comes out as −4.04 (asymmetry 0.03) at Ce. That isn't given as a value, since the f shell may be partly filled, and this calculation can't be relied on for which of its orbitals are filled.", "By Löwdin's projections, Co's d orbitals hold 6.98 electrons, and dxy + dx²−y² − (dxz + dyz)/2 − dz² is −0.38, with z along the axis of Vzz. These counts move charge from anions to cations, so they compare only between sites with like neighbours, and to about 0.03 electron. A positive imbalance makes Vzz more positive, but uneven p orbitals, which aren't counted, often outweigh it.", "Where the asymmetry is near 1, Vzz's sign and axis say little.", "The remaining notes are on the crystal's structure and ground state.", "The electrons with a U may settle in several states, and this is the lowest that a search found in this cell."]}, "run_times": {"this_property": ["r²SCAN+U single point with electric field gradients (22 atoms, 100 k-points, spin-polarised): 46 s on 16 vCPUs (Intel Xeon).", "r²SCAN+U single point (22 atoms, 100 k-points, spin-polarised): 27 s on 16 vCPUs (AMD EPYC).", "Together these used 19 vCPU-minutes."]}}